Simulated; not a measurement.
{"formula": "HfTaCu2Si4", "space_group": "P4mm", "property": "relaxed structure and formation energy", "method": {"name": "r²SCAN", "program": "dft", "known_error": "On alloys and other crystals with few anions or none in our tests, it missed measured formation enthalpies by 0.05 eV per atom and volumes by 1.5% on average. Its competing phases and elements may have used any of our builds. Put on one zero, their energies agreed within 0.13 meV per atom in nine of ten, but about one magnetic run in fifty ended in another state."}, "notes": ["A learned potential took the relaxation's first steps, and DFT finished it. No distortion of lower symmetry was looked for, except any that an order of spins or orbitals brings, so the crystal may be unstable against one.", "The values with spin–orbit coupling rest on a further run, with no atom moved. All the others leave it out.", "The hull is built from a list of measured and predicted phases of these elements, in the same method. Most of those were relaxed by a learned potential and then loosely by DFT, which in a few left the potential's cell as it was.", "In our tests the cohesive energies of 22 transition metals missed by 0.4 eV per atom on average, and a compound carries its elements' errors in proportion.", "The states at the Fermi level are averaged over about 0.1 eV.", "A label such as Si1 counts that element's sites, in the structure's order.", "Our list of phases has no other structure of this formula, so none was compared."], "values": {"formation_energy_eV_per_atom": -0.423, "energy_above_hull_meV_per_atom": 9, "cohesive_energy_eV_per_atom": 5.52, "band_gap_eV": 0.0, "states_at_fermi_level_per_eV_per_atom": 0.15, "unenhanced_sommerfeld_coefficient_mJ_per_K2_per_mol_of_atoms": 0.36, "density_g_per_cm3": 8.61, "volume_Å3_per_atom": 14.44, "magnetic_order": "none", "formation_energy_with_spin_orbit_eV_per_atom": -0.421, "band_gap_with_spin_orbit_eV": 0.0, "states_at_fermi_level_with_spin_orbit_per_eV_per_atom": 0.15, "dimensions_of_bonding": 3, "is_polar": true, "nearest_neighbours_Å": {"Cu–Si": 2.39, "Si–Si": 2.55, "Ta–Si": 2.67, "Hf–Si": 2.69}, "neighbours": {"Hf": "8 Si (4 at 2.69 and 4 at 2.77 Å) and 4 Cu at 3.02 Å [distorted cuboctahedron]", "Ta": "8 Si (4 at 2.67 and 4 at 2.68 Å) and 4 Cu at 2.97 Å [distorted cuboctahedron]", "Cu": "4 Si at 2.39 Å, 4 Cu at 2.55 Å, 2 Ta at 2.97 Å and 2 Hf at 3.02 Å [cuboctahedron]", "Si1": "4 Cu at 2.39 Å and 4 Ta at 2.67 Å", "Si2": "4 Cu at 2.39 Å and 4 Hf at 2.69 Å", "Si3": "4 Si at 2.55 Å, 2 Ta at 2.68 Å and 2 Hf at 2.77 Å"}, "shortest_distances_of_other_pairs_Å": {"Hf–Hf": 3.61, "Ta–Ta": 3.61}, "lowest_mixture_of_other_formulas": [{"formula": "Hf3Cu4Si6", "space_group": "I4/mmm", "share_of_atoms": 0.406, "formation_energy_eV_per_atom": -0.461, "structure_is_by_analogy": true}, {"formula": "TaSi2", "space_group": "P6_422", "share_of_atoms": 0.375, "formation_energy_eV_per_atom": -0.46, "structure_is_from": "the Materials Project"}, {"formula": "HfCu4Si2", "space_group": "P4_2/mnm", "share_of_atoms": 0.219, "formation_energy_eV_per_atom": -0.333, "structure_is_from": "Alexandria"}], "energy_above_that_mixture_meV_per_atom": 9}, "structure": {"cell": {"a": 3.609, "c": 8.866}, "sites": [["Hf", "1a", 0, 0, 0], ["Ta", "1b", 0.5, 0.5, 0.4609], ["Cu", "2c", 0.5, 0, 0.7273], ["Si", "1a", 0, 0, 0.5503], ["Si", "1b", 0.5, 0.5, 0.9045], ["Si", "2c", 0.5, 0, 0.2369]], "relaxed_in": "r²SCAN", "before_relaxation": {"source": "a calculated one from the Open Quantum Materials Database", "space_group": "P4mm", "cell": {"a": 3.624, "c": 8.894}, "sites": [["Hf", "1a", 0, 0, 0], ["Ta", "1b", 0.5, 0.5, 0.459], ["Cu", "2c", 0.5, 0, 0.7285], ["Si", "1a", 0, 0, 0.549], ["Si", "1b", 0.5, 0.5, 0.9082], ["Si", "2c", 0.5, 0, 0.235]]}}, "notes_on_the_results": {"notes": ["The formation energy is relative to hcp Hf, bcc Ta, fcc Cu and diamond Si.", "No lower state came from starting with parallel or opposed spins."]}, "run_times": {"relaxation_and_ground_state": ["The learned potential PET-MAD, first guess at the structure, which DFT may not use (8 atoms): 14 s on 4 vCPUs (AMD EPYC).", "r²SCAN single point, 11 runs: from 7 s (8 atoms, 294 k-points, light settings) to 38 s (16 atoms, 144 k-points, spin-polarised, light settings) on 4 vCPUs, summing to 3.2 min.", "r²SCAN single point (16 atoms, 144 k-points, spin-polarised, light settings): 16 s on 16 vCPUs (AMD EPYC).", "r²SCAN relaxation (8 atoms, 300 k-points, 5 steps): 20 s on 4 vCPUs (AMD EPYC).", "r²SCAN single point with band energies (8 atoms, 384 k-points, bands at 186 k-points): 24 s on 4 vCPUs (AMD EPYC).", "r²SCAN single point with density of states (8 atoms, 216 k-points, 1,728-point k-mesh for the density of states): 16 s on 4 vCPUs (AMD EPYC).", "r²SCAN+SOC single point with density of states (8 atoms, 216 k-points, 1,728-point k-mesh for the density of states): 20 s on 16 vCPUs (AMD EPYC).", "Together these used 28 vCPU-minutes."]}}